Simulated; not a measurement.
{"formula": "Ge4SeS3", "space_group": "P-1", "property": "a dopant's or impurity's charge states, levels and formation energy", "of": {"defect": "Sn on S's site", "site": ["S", "2i", 0.1939, 0.2135, 0.657]}, "series": ["Guests on S's site in Ge4SeS3 (P-1)", "Sn on S's site in different crystals"], "results": {"r²SCAN+rVV10": {"method": {"name": "r²SCAN+rVV10 supercell at one k-point, searched from several starting structures in PBEsol, corrected for its size, and set against HSE06's band edges, with the energies of the states that are stable or nearly so from a larger supercell of 144 atoms at four k-points", "program": "VASP 6.6.1 for the supercells and the alignment of the band edges, and our DFT code for the host's permittivities, gap in HSE06 and competing phases, with our own scripts for the search, the relaxations and the size correction", "known_error": "As it's run here, against 16 measured levels of s and p elements on a site (12 in Si or Ge), this method was 0.09 eV off on average, or 7% of the gap (34% at worst), where guessing mid-gap is 31% off. That passed our mark. It gave no value for 2 more. The tests of the method as it's run here weren't blind: the calculation, and our rules for which values count, were refined after results on those cases had been seen, though nothing was fitted to them. Formation energies were checked only for 8 interstitial 3d metals in Si, and were 0.43 eV (16%) from measured ones on average, and mostly too low.", "formation_energies": "They are VASP's, all raised by 0.03 eV, which is our DFT code's difference from it on single points at a charge of 0, each with its own elements. That is because VASP's PAW files here are lighter."}, "values": {"host_band_gap_in_HSE06_eV": 1.62, "stable_charges": null, "transition_levels": [{"charges": "+3/+2", "above_valence_band_eV": null, "below_conduction_band_eV": null}, {"charges": "+2/+1", "above_valence_band_eV": null, "below_conduction_band_eV": null}, {"charges": "+1/0", "above_valence_band_eV": 0.32, "below_conduction_band_eV": 1.3}, {"charges": "0/-1", "above_valence_band_eV": 0.82, "below_conduction_band_eV": 0.79}, {"charges": "-1/-2", "above_valence_band_eV": 0.89, "below_conduction_band_eV": 0.73}], "formation_energy_with_fermi_level_at_valence_band_top_eV": {"+4": 1.7, "+3": 1.52, "+2": null, "+1": 2.03, "0": 2.34, "-1": 3.17, "-2": 4.06}, "formation_energy_with_fermi_level_in_mid_gap_eV": 2.34, "growth_for_these_energies": {"favours_the_defect": "most", "chemical_potentials_from_elements_at_0_K_eV": {"Sn": -0.47, "S": -0.6}, "in_equilibrium_with": ["the phases into which the crystal would decompose, in its place", "elemental Ge", "solid GeSe from Alexandria", "solid GeS₂ from the Materials Project", "solid SnSe from the Materials Project"]}, "unpaired_electrons": {"+3": 1, "+2": 0, "+1": 1, "0": 0, "-1": 1, "-2": 0}, "capture_of_a_carrier": {"check_of_the_relaxation_energy": {"method": "r²SCAN+rVV10 in VASP, on its own structures, corrected for each cell's size", "in_the_first_supercell_at_one_k_point_eV": 0.26, "in_144_atoms_with_four_k_points_eV": 0.2, "note": "If the defect's level is nearly degenerate, those four can hide a real Jahn–Teller distortion, and that cell's value may itself be too low."}, "charge_before": -1, "captures": "hole", "zero_phonon_line_eV": 0.82, "relaxation_energy_eV": 0.26, "mean_phonon_energy_meV": 18, "huang_rhys_factor": 14.3, "classical_barrier_to_nonradiative_capture_eV": 0.31, "emission_peak_if_radiative_eV": 0.57, "emission_width_at_300_K_eV": 0.28}}, "bader_charges": {"method": "Bader's partition of r²SCAN+rVV10's density in our DFT code, on VASP's structures and spins, in units of e. They are usually much smaller than formal charges.", "by_the_cell's_charge": {"+3": {"guest": 0.69, "atom_that_it_replaces": -0.86, "nearest_neighbours": [{"element": "Ge", "count": 3, "mean_charge": 0.67, "in_the_perfect_crystal": 0.8}, {"element": "Se", "count": 1, "mean_charge": -0.66, "in_the_perfect_crystal": -0.68}, {"element": "S", "count": 1, "mean_charge": -0.86, "in_the_perfect_crystal": -0.86}]}, "+1": {"guest": 0.37, "atom_that_it_replaces": -0.86, "nearest_neighbours": [{"element": "Ge", "count": 4, "mean_charge": 0.59, "in_the_perfect_crystal": 0.82}]}, "0": {"guest": 0.27, "atom_that_it_replaces": -0.86, "nearest_neighbours": [{"element": "Ge", "count": 3, "mean_charge": 0.47, "in_the_perfect_crystal": 0.82}]}, "−1": {"guest": 0.11, "atom_that_it_replaces": -0.86, "nearest_neighbours": [{"element": "Ge", "count": 6, "mean_charge": 0.58, "in_the_perfect_crystal": 0.81}]}, "−2": {"guest": 0.03, "atom_that_it_replaces": -0.86, "nearest_neighbours": [{"element": "Ge", "count": 4, "mean_charge": 0.42, "in_the_perfect_crystal": 0.82}]}}}, "second_code": {"method": "Our DFT code repeated the stable states in r²SCAN+rVV10 as single points on VASP's structures and spins, with its own PAW files and its own energies of the elements. It then searched each for a lower electronic state, with the spin free and the atoms held. The structures, the band edges, any change in a larger supercell and any hydrogen-like estimate are taken from the first calculation, so those aren't checked.", "levels_above_valence_band": {"(+1/0)": {"VASP_eV": 0.32, "dft_eV": 0.32, "difference_as_percent_of_the_gap": 0.5}, "(0/−1)": {"VASP_eV": 0.82, "dft_eV": 0.83, "difference_as_percent_of_the_gap": 0.7}, "(−1/−2)": {"VASP_eV": 0.89, "dft_eV": 0.9, "difference_as_percent_of_the_gap": 0.7}}, "formation_energy_from_the_elements_in_mid_gap": {"VASP_eV": 2.44, "dft_eV": 2.47, "difference_as_percent": 1.4}, "search_by_charge": {"+3": "It found no state more than 0.05 eV lower.", "+1": "It found no state more than 0.05 eV lower.", "0": "It found no state more than 0.05 eV lower.", "−1": "It found no state more than 0.05 eV lower.", "−2": "It found no state more than 0.05 eV lower."}}, "g0w0": {"method": "Our DFT code ran G₀W₀ from r²SCAN, without spin–orbit coupling, on the host's own cell, with a k-mesh of 3×3×2, and on the defect's closed shells, with the supercell's 64 sites and one k-point. A closed shell's quasiparticle gives the level with the atoms held, and our own code corrects that for the cell's size, taking its charge as a point. VASP's energy of the relaxation that follows is added where an electron leaves, and subtracted where one arrives. A level that takes several electrons at once is the mean of its steps. These levels weren't converged in the cell's size or checked against measurements, and a d or f level can depend strongly on the functional from which G₀W₀ starts.", "host's_gap_eV": 1.77, "levels": {"(0/−1)": {"r²SCAN+rVV10's_level_as_percent_of_HSE06's_gap": 51, "G₀W₀'s_level_above_its_valence_band_eV": 0.95, "as_percent_of_its_gap": 54, "steps": [{"from_charge": 0, "to_charge": -1, "G₀W₀'s_level_with_the_atoms_held_eV": 1.33, "r²SCAN+rVV10's_relaxation_energy_eV": 0.3, "change_in_a_larger_supercell_eV": -0.08}]}, "(−1/−2)": {"r²SCAN+rVV10's_level_as_percent_of_HSE06's_gap": 55, "G₀W₀'s_level_above_its_valence_band_eV": 0.99, "as_percent_of_its_gap": 56, "steps": [{"from_charge": -2, "to_charge": -1, "G₀W₀'s_level_with_the_atoms_held_eV": 0.74, "r²SCAN+rVV10's_relaxation_energy_eV": 0.25, "change_in_a_larger_supercell_eV": 0.01}]}}}}, "HSE06": {"method": {"name": "HSE06 supercell at one k-point, with the atoms relaxed from where r²SCAN+rVV10 left them after a search in PBEsol, and corrected for its size, with r²SCAN+rVV10's changes of energy in a larger supercell of 144 atoms at four k-points", "program": "Our DFT code, after the semilocal runs in VASP 6.6.1, with our own scripts for the search, the relaxations and the size correction", "known_error": "As it's run here, against 18 measured levels of s and p elements on a site (13 in Si or Ge), this method was 0.08 eV off on average, or 9% of the gap (36% at worst), and mostly too high, where guessing mid-gap is 32% off. That passed our mark. The tests of the method as it's run here weren't blind: the calculation, and our rules for which values count, were refined after results on those cases had been seen, though nothing was fitted to them."}, "values": {"host_band_gap_eV": 1.64, "stable_charges": null, "transition_levels": [{"charges": "+3/0", "above_valence_band_eV": null, "below_conduction_band_eV": null}, {"charges": "0/-1", "above_valence_band_eV": 0.9, "below_conduction_band_eV": 0.74}, {"charges": "-1/-2", "above_valence_band_eV": 0.92, "below_conduction_band_eV": 0.72}], "capture_of_a_carrier": {"check_of_the_relaxation_energy": {"method": "r²SCAN+rVV10 in VASP, on its own structures, corrected for each cell's size", "in_the_first_supercell_at_one_k_point_eV": 0.26, "in_144_atoms_with_four_k_points_eV": 0.2, "note": "If the defect's level is nearly degenerate, those four can hide a real Jahn–Teller distortion, and that cell's value may itself be too low."}, "charge_before": -1, "captures": "hole", "zero_phonon_line_eV": 0.9, "relaxation_energy_eV": 0.27, "mean_phonon_energy_meV": 18, "huang_rhys_factor": 14.7, "classical_barrier_to_nonradiative_capture_eV": 0.37, "emission_peak_if_radiative_eV": 0.63, "emission_width_at_300_K_eV": 0.28}}}, "DD-RSH-CAM": {"method": {"name": "DD-RSH-CAM supercell at one k-point, with the atoms relaxed from where r²SCAN+rVV10 left them after a search in PBEsol, and corrected for its size, with r²SCAN+rVV10's changes of energy in a larger supercell of 144 atoms at four k-points", "program": "Our DFT code, after the semilocal runs in VASP 6.6.1, with our own scripts for the search, the relaxations and the size correction", "known_error": "As it's run here, against 16 measured levels of s and p elements on a site (13 in Si or Ge), this method was 0.10 eV off on average, or 10% of the gap (42% at worst), and mostly too high, where guessing mid-gap is 31% off. That passed our mark. It gave no value for 2 more. The tests of the method as it's run here weren't blind: the calculation, and our rules for which values count, were refined after results on those cases had been seen, though nothing was fitted to them."}, "values": {"host_band_gap_eV": 1.57, "stable_charges": null, "transition_levels": [{"charges": "+3/0", "above_valence_band_eV": null, "below_conduction_band_eV": null}, {"charges": "0/-1", "above_valence_band_eV": 0.9, "below_conduction_band_eV": 0.67}, {"charges": "-1/-2", "above_valence_band_eV": 0.93, "below_conduction_band_eV": 0.64}], "capture_of_a_carrier": {"check_of_the_relaxation_energy": {"method": "r²SCAN+rVV10 in VASP, on its own structures, corrected for each cell's size", "in_the_first_supercell_at_one_k_point_eV": 0.26, "in_144_atoms_with_four_k_points_eV": 0.2, "note": "If the defect's level is nearly degenerate, those four can hide a real Jahn–Teller distortion, and that cell's value may itself be too low."}, "charge_before": -1, "captures": "hole", "zero_phonon_line_eV": 0.9, "relaxation_energy_eV": 0.25, "mean_phonon_energy_meV": 18, "huang_rhys_factor": 14.0, "classical_barrier_to_nonradiative_capture_eV": 0.42, "emission_peak_if_radiative_eV": 0.65, "emission_width_at_300_K_eV": 0.27}}}}, "agreement": "This defect has no settled list of stable charges in r²SCAN+rVV10, HSE06 or DD-RSH-CAM, so the functionals aren't compared on those, or on whether it has donor or acceptor levels. Of the levels that can be compared, (0/−1) differs most: r²SCAN+rVV10, HSE06 and DD-RSH-CAM put it 51%, 55% and 57% of the way up their gaps, and differ by 6% of the gap. Levels that aren't settled in r²SCAN+rVV10, HSE06 and DD-RSH-CAM are left out of this comparison, and may differ more. These results aren't independent: the hybrids start from r²SCAN+rVV10's structures and spins, or from each other's, and try no other charge, and r²SCAN+rVV10 takes HSE06's band edges.", "formation_energy_from_the_elements_in_mid_gap": {"about": "The guest comes from its element at 0 K, and any atom that it replaces returns to its own, so no compound limits their chemical potentials. The Fermi level is in the middle of HSE06's gap, and each method has its own lowest charge there. The elements have r²SCAN's structures and magnetic orders in each method, but for weak moments and moves worth under 0.05 eV, and any change that r²SCAN found in a larger supercell is added in each. Unless it's noted otherwise, the r²SCAN and rev-vdW-DF2 values are VASP's, shifted by our DFT code's difference from it on single points in r²SCAN. The HSE06 value comes from the same code and supercells as its levels, with no dispersion forces. The rev-vdW-DF2 value comes from single points in VASP on r²SCAN's structures and spins, at each charge within 0.5 eV of the lowest in r²SCAN. HSE06's and rev-vdW-DF2's formation energies haven't been checked against measurements.", "r²SCAN+rVV10": {"program": "VASP, shifted towards our DFT code", "charge": 0, "energy_eV": 2.47}, "HSE06": {"no_value": "It isn't settled in this method."}, "rev-vdW-DF2": {"program": "VASP, shifted towards our DFT code", "charge": 0, "energy_eV": 2.35}, "agreement": {"on_the_sign": "they agree", "spread_eV": 0.12, "spread_as_percent_of_the_mean_size": 5}}, "explaining_quantities": {"about": "These are for the first supercell, and the charges that came out stable, except those whose energy is only an estimate. Each functional relaxes from the last one's structure, and stops once it's predicted to gain under 8 meV more (16 in r²SCAN, after its first step), so distances may be a few hundredths of an Å off its own minimum, or still the last one's. One k-point can split bonds that should be equal, by as much as 6% for a soft centre in a narrow gap, and so a splitting of that size doesn't show a real distortion. A guest's move off its site may be false too. Orbitals are Kohn–Sham ones at the supercell's one k-point, which misses the band edges, and count from that functional's own valence-band top with no correction for the cell's charge, so they aren't transition levels. The nearest atoms needn't all be bonded.", "host_band_edges_on_r²SCAN+rVV10's_structure_with_the_mean_potentials_aligned": {"r²SCAN+rVV10": {"valence_band_top_eV": 0.0, "conduction_band_bottom_eV": 1.24}, "HSE06": {"valence_band_top_eV": -0.19, "conduction_band_bottom_eV": 1.43}}, "host_static_permittivity_in_r²SCAN_principal_values": [16.8, 17.2, 20.9], "r²SCAN+rVV10": {"moments_and_shares": "within VASP's atomic spheres", "nearest_atoms_of_the_replaced_atom_Å": {"Ge": [2.42, 2.42, 2.45]}, "by_charge": {"+3": {"is_settled": false, "nearest_atoms_Å": {"Ge": [2.7, 2.75, 2.8], "Se": [2.83], "S": [3.05]}, "guest_off_its_site_Å": 1.72, "largest_move_of_a_host_atom_Å": 0.7, "the_cell's_moment_μB": 1, "moment_on_the_guest_μB": 0.1, "highest_filled_orbital": {"eV": 0.25, "percent_on_the_guest": 13}, "lowest_empty_orbital": {"eV": 0.64, "percent_on_the_guest": 14}}, "+1": {"is_settled": false, "nearest_atoms_Å": {"Ge": [2.68, 2.74, 2.76, 3.23, 3.33], "S": [3.29]}, "guest_off_its_site_Å": 0.09, "largest_move_of_a_host_atom_Å": 0.41, "the_cell's_moment_μB": 1, "moment_on_the_guest_μB": 0.13, "highest_filled_orbital": {"eV": -0.01, "percent_on_the_guest": 13}, "lowest_empty_orbital": {"eV": 0.38, "percent_on_the_guest": 19}}, "0": {"is_settled": false, "nearest_atoms_Å": {"Ge": [2.66, 2.66, 2.7, 3.28, 3.31], "S": [3.25]}, "guest_off_its_site_Å": 0.09, "largest_move_of_a_host_atom_Å": 0.38, "the_cell's_moment_μB": 0, "highest_filled_orbital": {"eV": 0.17, "percent_on_the_guest": 16}, "lowest_empty_orbital": {"eV": 0.9, "percent_on_the_guest": 29}}, "-1": {"is_settled": false, "nearest_atoms_Å": {"Ge": [2.66, 2.66, 2.7, 3.19, 3.19, 3.2]}, "guest_off_its_site_Å": 0.19, "largest_move_of_a_host_atom_Å": 0.27, "the_cell's_moment_μB": 1, "moment_on_the_guest_μB": 0.19, "highest_filled_orbital": {"eV": 0.44, "percent_on_the_guest": 24}, "lowest_empty_orbital": {"eV": 0.84, "percent_on_the_guest": 25}}, "-2": {"is_settled": false, "nearest_atoms_Å": {"Ge": [2.64, 2.65, 2.68, 2.73]}, "guest_off_its_site_Å": 0.15, "largest_move_of_a_host_atom_Å": 0.68, "the_cell's_moment_μB": 0, "highest_filled_orbital": {"eV": 0.29, "percent_on_the_guest": 18}, "lowest_empty_orbital": {"eV": 1.3, "percent_on_the_guest": 1}}}}, "HSE06": {"moments_and_shares": "Hirshfeld's and Voronoi's, in our DFT code", "nearest_atoms_of_the_replaced_atom_Å": {"Ge": [2.42, 2.42, 2.44]}, "by_charge": {"+3": {"is_settled": false, "nearest_atoms_Å": {"Ge": [2.73, 2.73, 2.83], "Se": [2.79], "S": [3.06]}, "guest_off_its_site_Å": 1.77, "largest_move_of_a_host_atom_Å": 0.72, "the_cell's_moment_μB": 1, "moment_on_the_guest_μB": 0.15, "highest_filled_orbital": {"eV": 0.35, "percent_on_the_guest": 12}, "lowest_empty_orbital": {"eV": 1.0, "percent_on_the_guest": 12}}, "0": {"is_settled": false, "nearest_atoms_Å": {"Ge": [2.67, 2.68, 2.72, 3.31, 3.32], "S": [3.26]}, "guest_off_its_site_Å": 0.08, "largest_move_of_a_host_atom_Å": 0.39, "the_cell's_moment_μB": 0, "highest_filled_orbital": {"eV": 0.21, "percent_on_the_guest": 15}, "lowest_empty_orbital": {"eV": 1.28, "percent_on_the_guest": 26}}, "-1": {"is_settled": false, "nearest_atoms_Å": {"Ge": [2.67, 2.68, 2.71, 3.21, 3.21, 3.21]}, "guest_off_its_site_Å": 0.2, "largest_move_of_a_host_atom_Å": 0.28, "the_cell's_moment_μB": 1, "moment_on_the_guest_μB": 0.29, "highest_filled_orbital": {"eV": 0.57, "percent_on_the_guest": 23}, "lowest_empty_orbital": {"eV": 1.23, "percent_on_the_guest": 22}}, "-2": {"is_settled": false, "nearest_atoms_Å": {"Ge": [2.66, 2.66, 2.71, 2.71, 3.32]}, "guest_off_its_site_Å": 0.19, "largest_move_of_a_host_atom_Å": 0.67, "the_cell's_moment_μB": 0, "highest_filled_orbital": {"eV": 0.35, "percent_on_the_guest": 15}, "lowest_empty_orbital": {"eV": 1.7, "percent_on_the_guest": 1}}}}, "DD-RSH-CAM": {"moments_and_shares": "Hirshfeld's and Voronoi's, in our DFT code", "nearest_atoms_of_the_replaced_atom_Å": {"Ge": [2.42, 2.42, 2.45]}, "by_charge": {"+3": {"is_settled": false, "nearest_atoms_Å": {"Ge": [2.73, 2.74, 2.83], "Se": [2.81], "S": [3.05]}, "guest_off_its_site_Å": 1.76, "largest_move_of_a_host_atom_Å": 0.72, "the_cell's_moment_μB": 1, "moment_on_the_guest_μB": 0.14, "highest_filled_orbital": {"eV": 0.33, "percent_on_the_guest": 12}, "lowest_empty_orbital": {"eV": 1.0, "percent_on_the_guest": 12}}, "0": {"is_settled": false, "nearest_atoms_Å": {"Ge": [2.68, 2.69, 2.74, 3.29, 3.3], "S": [3.28]}, "guest_off_its_site_Å": 0.06, "largest_move_of_a_host_atom_Å": 0.4, "the_cell's_moment_μB": 0, "highest_filled_orbital": {"eV": 0.22, "percent_on_the_guest": 15}, "lowest_empty_orbital": {"eV": 1.29, "percent_on_the_guest": 25}}, "-1": {"is_settled": false, "nearest_atoms_Å": {"Ge": [2.68, 2.7, 2.73, 3.2, 3.2, 3.21]}, "guest_off_its_site_Å": 0.2, "largest_move_of_a_host_atom_Å": 0.29, "the_cell's_moment_μB": 1, "moment_on_the_guest_μB": 0.27, "highest_filled_orbital": {"eV": 0.55, "percent_on_the_guest": 22}, "lowest_empty_orbital": {"eV": 1.22, "percent_on_the_guest": 21}}, "-2": {"is_settled": false, "nearest_atoms_Å": {"Ge": [2.68, 2.68, 2.73, 2.74, 3.31, 3.32]}, "guest_off_its_site_Å": 0.18, "largest_move_of_a_host_atom_Å": 0.65, "the_cell's_moment_μB": 0, "highest_filled_orbital": {"eV": 0.35, "percent_on_the_guest": 15}, "lowest_empty_orbital": {"eV": 1.65, "percent_on_the_guest": 1}}}}}, "structure": {"host": {"relaxed_in": "r²SCAN+rVV10", "relaxed_by": "our DFT code", "cell": {"a": 5.773, "b": 5.773, "c": 11.269, "alpha": 101.96, "beta": 101.63, "gamma": 101.46}, "sites": [["Ge", "2i", 0.1141, 0.2519, 0.1172], ["Ge", "2i", 0.2436, 0.6238, 0.6297], ["Ge", "2i", 0.2426, 0.8629, 0.371], ["Ge", "2i", 0.3783, 0.2491, 0.8775], ["Se", "2i", 0.299, 0.2985, 0.3499], ["S", "2i", 0.1939, 0.2135, 0.657], ["S", "2i", 0.2077, 0.6946, 0.1495], ["S", "2i", 0.2966, 0.8087, 0.8512]], "starting_structure": "an ordered model of a disordered alloy, made by putting other elements into a structure from the Materials Project or the Crystallography Open Database and relaxing it with the learned potential PET-OMat"}, "defect_in_r²SCAN+rVV10": {"supercell_vectors_Å": [[2.353, -11.303, 0.0], [-11.546, -0.059, -0.001], [-3.515, 2.827, -10.665]], "the_16_nearest_atoms_from_the_guest_by_charge_Å": {"+3, not settled": [["Ge", 0.63, 2.37, 1.14], ["Ge", -1.55, 1.18, -1.94], ["Ge", -2.29, -1.21, 1.08], ["Se", 1.92, 0.51, -2.01], ["S", -0.18, -2.25, -2.06], ["Ge", 2.25, -2.03, -1.83], ["Se", -2.73, 2.11, 1.25], ["Se", 3.09, 2.01, 1.29], ["S", -2.09, -0.7, 3.4], ["Se", -1.51, -3.55, 1.26], ["S", 0.14, 2.17, 3.45], ["Ge", 0.91, 3.74, -1.72], ["S", -1.53, 3.46, -2.0], ["S", -0.96, 0.59, -4.16], ["Se", -3.89, 0.64, -1.93], ["Ge", 1.79, -3.87, 1.14]], "+1, not settled": [["Ge", -2.59, -0.41, -0.58], ["Ge", -0.08, 2.73, -0.26], ["Ge", 0.73, -0.36, 2.64], ["Ge", 1.06, -3.05, -0.1], ["S", -2.71, 0.06, 1.86], ["Ge", 3.32, -0.23, -0.06], ["Ge", 1.38, -1.15, -3.08], ["Se", -2.21, -2.86, -0.08], ["S", 0.71, -2.77, 2.25], ["Se", 1.24, 1.39, -3.16], ["S", -0.54, 3.0, 2.07], ["S", -1.01, -1.47, -3.34], ["Se", 2.39, 2.94, -0.02], ["S", 3.04, 0.12, 2.29], ["Ge", -2.04, 1.82, -3.0], ["Ge", -1.72, -3.15, 2.48]], "0, not settled": [["Ge", -2.51, -0.59, -0.67], ["Ge", -0.08, 2.62, -0.44], ["Ge", 0.71, -0.53, 2.56], ["S", -2.73, -0.07, 1.76], ["Ge", 0.99, -3.12, -0.2], ["Ge", 3.28, -0.34, -0.16], ["S", -0.54, 2.89, 1.93], ["Ge", 1.4, -1.23, -3.18], ["S", 0.71, -2.91, 2.16], ["Se", 2.43, 2.8, -0.12], ["S", 3.03, -0.02, 2.18], ["Se", -2.21, -3.03, -0.17], ["Se", 1.26, 1.32, -3.3], ["S", -1.0, -1.59, -3.43], ["Ge", -2.0, 1.7, -3.09], ["Ge", -2.87, 2.33, 2.25]], "-1, not settled": [["Ge", -0.17, 2.64, -0.22], ["Ge", -2.61, -0.44, -0.32], ["Ge", 0.52, -0.38, 2.62], ["Ge", 1.17, -1.03, -2.78], ["Ge", 0.86, -3.08, 0.02], ["Ge", 3.19, -0.23, 0.0], ["S", -2.92, 0.0, 2.1], ["Se", 1.12, 1.49, -3.13], ["S", -0.61, 2.93, 2.17], ["S", -1.18, -1.47, -3.19], ["S", 0.56, -2.81, 2.38], ["Se", 2.33, 2.91, 0.1], ["S", 2.89, 0.08, 2.37], ["Se", -2.36, -2.92, 0.09], ["Ge", -2.11, 1.79, -2.86], ["Se", 3.37, -2.74, 0.11]], "-2, not settled": [["Ge", -2.6, -0.44, -0.21], ["Ge", -0.07, 2.64, -0.2], ["Ge", 0.59, -0.41, 2.58], ["Ge", 1.15, -0.96, -2.28], ["Ge", 0.98, -3.16, 0.0], ["Ge", 3.31, -0.31, -0.06], ["S", -2.89, -0.03, 2.19], ["S", -0.52, 2.89, 2.19], ["S", -1.09, -1.53, -3.15], ["Se", 1.22, 1.49, -3.12], ["Se", -2.27, -2.94, 0.1], ["Se", 2.44, 2.84, 0.1], ["S", 0.65, -2.85, 2.36], ["S", 2.98, 0.0, 2.31], ["Ge", -1.98, 1.73, -2.89], ["Se", -3.37, 2.76, 0.06]]}}}, "notes": {"on all the methods": ["Charges from +4 to −2 were calculated, in a supercell of 64 atoms whose images lie 11.5 Å apart. There, at one mean-value k-point, away from Γ, VASP relaxed 221 defect structures with PBEsol, and then, with r²SCAN+rVV10, the best at each charge that the defect held. A relaxation stops, often at its first step in the second functional, once it is predicted to gain under 4 meV more in the first or 8 meV in the second (16 after its first step), and that gain is counted. One that runs out of steps may have up to 50 meV left. The size correction (after Kumagai and Oba) uses a static permittivity of 17 to 21 by axis. Of the structures in PBEsol, 52 began from random distortions on the reported site, at charges of +4, +3, +2, +1, 0, −1 and −2. Where PBEsol left other forms near the best there, the lowest few were relaxed in r²SCAN+rVV10 too. Last, 13 in PBEsol began from the best structure of a nearby charge. That stage, with its finds carried to nearby charges, lowered the first supercell's own state by 0.31 eV at +4 and 0.23 eV at +3. Since the first supercell's size can decide between close structures, one more of them, at a charge of 0, was relaxed in r²SCAN+rVV10 in a larger one too. No clearly lower state came of that. Each of three sites of S had its own search through the charges. The numbers here are for the site S1, on which the defect costs least in r²SCAN+rVV10, to within 0.05 eV, at a charge of 0.", "The levels on the other sites are only for information, and are from r²SCAN+rVV10's energies in the first supercell, counted from HSE06's valence-band top. On S2 it costs as much in mid-gap, and has (+4/+2) at 0.14 eV; (+2/0) at 0.36 eV; (0/−1) at 0.85 eV; (−1/−2) at 0.96 eV. On S3 it costs 0.02 eV less in mid-gap, and has (+4/+2) at 0.12 eV; (+2/0) at 0.33 eV; (0/−1) at 0.90 eV; (−1/−2) at 0.96 eV.", "Only the nearest neighbours are listed, so longer bonds may be left out.", "An element's sites are numbered in the order in which the structure lists them.", "Every value leaves out spin–orbit coupling, which in r²SCAN+rVV10 hardly changes the host's gap.", "The host was relaxed with its symmetry kept. On a coarser k-mesh that both codes took, VASP's gap with the supercell's PAW files differs from our DFT code's in HSE06 by +0.005 eV (+0.3%), and in DD-RSH-CAM by +0.045 eV (+2.9%). The conduction-band bottom is set by our DFT code's gap, so depths below it from VASP's cells would change by as much against VASP's own.", "DD-RSH-CAM's share of exact exchange comes from the electronic permittivity in r²SCAN, and wasn't made self-consistent. Fitted to the screening in the random-phase approximation on r²SCAN's bands, its inverse range is 1.26 Å⁻¹.", "The search can still miss a lower structure. In 91 settled defects of a random sample, twelve further random starting structures at each charge that they held lowered the least energy at some Fermi level by over 0.1 eV in 11, in r²SCAN's first supercell. The median of those falls was 0.4 eV (17% of the gap), and the largest 1.9 eV. Counting unstable charges too, 27 of 424 states fell by over 0.1 eV. This record's values include no such further random structures.", "At a charge of +4 and +3, the stage with random starts replaced the search's earlier state, for a gain of under 0.5 eV. That earlier state didn't go on to any larger supercell or hybrid, where it could be the lower. ", "To scale any error here, 0.1 eV is 6.2% of this crystal's gap in HSE06. The tests and other runs of ours that the methods' notes cite mostly used earlier builds of the programs."], "on r²SCAN+rVV10": ["Aligned by the mean electrostatic potential, HSE06's valence-band top lies 0.19 eV below r²SCAN+rVV10's, and its conduction-band bottom 0.19 eV above r²SCAN+rVV10's, whose gap is 1.24 eV with the supercell's settings. Unless it is said below, a deep level stays put while those edges move, so its depth changes by that edge's shift.", "With r²SCAN+rVV10, VASP also relaxed the states that are stable or nearly so in a larger supercell, of 144 atoms whose images lie 15.3 Å apart, and corrected them likewise. That changed their energies by +0.34 eV at +4, −0.12 eV at +3, +0.19 eV at +2, +0.16 eV at +1, +0.09 eV at 0, +0.01 eV at −1 and +0.02 eV at −2. In that cell they and the perfect crystal were last relaxed with four k-points in place of one, which by itself changed their energies by up to 0.04 eV. The results include those changes, while the structures and the relaxation that follows a capture are the first cell's. Any other charge takes the change of the nearest one that was repeated. Counting from the valence-band top, the first cell alone gave (+4/+1) at 0.17 eV; (+1/0) at 0.38 eV; (0/−2) at 0.89 eV. Not all of that is settled. A still larger cell might move (+3/+1) by up to as much again, either way.", "At a charge of −2, it has 4 Ge at 2.64 to 2.73 Å, where S had 3 Ge at 2.41 to 2.45 Å. At a charge of −1, with one unpaired electron and 32% of the atoms' spin on one Sn, it has 6 Ge at 2.66 to 3.20 Å, where S had 3 Ge at 2.41 to 2.45 Å. At a charge of 0, it has 3 Ge at 2.66 to 2.70 Å, where S had 3 Ge at 2.41 to 2.45 Å. At a charge of +1, with one unpaired electron and 47% of the atoms' spin on one Ge and one Sn, it has 4 Ge at 2.68 to 3.23 Å, where S had 4 Ge at 2.41 to 3.43 Å. At a charge of +3, with one unpaired electron and 43% of the atoms' spin on one Ge and one Sn, it has 3 Ge at 2.70 to 2.80 Å, 1 Se at 2.83 Å and 1 S at 3.05 Å, where S had 3 Ge at 2.41 to 2.45 Å (of which 1 Ge is now 4.77 Å away), and lies 1.7 Å off the site, and 3 Ge atoms have moved 0.6 to 0.7 Å away from the defect's site.", "At a charge of +4 it or the atoms near it can rearrange, but the best such structure that was found misses being stable by 0.18 eV where it comes nearest: it has 2 S at 2.64 Å, 1 Se at 2.83 Å and 1 Ge at 3.10 Å, where S had 3 Ge at 2.41 to 2.45 Å (of which 3 Ge are now 3.29 to 4.33 Å away), and lies 1.7 Å off the site, and 3 Ge atoms have moved 1.1 to 1.3 Å away from the defect's site.", "These energies put the crystal 27 meV per atom above its competing phases of other formulas, which is within the functional's error, so it is taken as level with them, which narrows the chemical potentials' range or fixes them.", "At a charge of −1 the defect can capture a hole from the valence-band top, which frees 0.82 eV. The atoms then move, by 4.9 amu^½ Å in mass-weighted distance, and give 0.26 eV to phonons, so the emission peaks at 0.57 eV. Of that relaxation, 0.05 eV is the correction for the cell's size, mostly for the ions' polarisation beyond it. The motion and its forces are only those within the cell. By the forces that set off that motion, the phonons' mean energy is 18 meV, and so the Huang–Rhys factor is 14. That makes the band 0.16 eV wide at half its height in the cold, and 0.28 eV at 300 K. The two states' parabolas cross 0.31 eV up, which is the classical barrier to capture without light. Any error in HSE06's gap passes into these energies. Stiff modes rule the phonons' mean energy, so the Huang–Rhys factor is a lower bound. In our tests of an earlier version of this method in GaN, emission peaks were 0.15 to 0.9 eV too low, or 4 to 26% of its gap.", "The closed shell at a charge of +2 came out unstable beside a stable open one, from whose structure it may not have been started. So a lower form or spin of it may have been missed, and its energy and levels aren't settled.", "These numbers aren't settled, and are only for information. The charges that came out stable are +3, +1, 0, −1 and −2. With the Fermi level at the valence-band top, the formation energy came out at 2.04 eV at a charge of +2. Counted from the valence-band top, the runs put the level (+3/+1) at 0.25 eV.", "The charge −1 is stable by only 0.03 eV, which is within this method's error, so it may not be stable at all. Its structure at a charge of +2 isn't described here, and may differ by bonds that are broken or made.", "The chemical potentials rest on energies at 0 K in r²SCAN+rVV10, by our DFT code, of the elements, the host and any competing phases, each relaxed within its symmetry and searched for lower magnetic states in small cells. Those phases were picked from lists of known and predicted crystals by earlier calculations and learned potentials' estimates, so one may have been missed. Unmeasured cells that seem to be only the host with a little of the guest weren't counted."], "on HSE06": ["Our DFT code then relaxed the perfect cell and eight of the defect's structures in HSE06, on the same lattice but without dispersion forces. The perfect cell's atoms moved by up to 0.02 Å, which gained 0.02 eV, and the defect's structures were given the same moves beforehand. The valence-band top and the gap of 1.64 eV are HSE06's by our DFT code for the crystal's own cell, whose atoms were relaxed likewise, but on a k-mesh and with its symmetry kept. That widened the gap by 0.02 eV.", "The study in r²SCAN has these doubts. The closed shell at a charge of +2 came out unstable beside a stable open one, from whose structure it may not have been started. So a lower form or spin of it may have been missed, and its energy and levels aren't settled. The hybrid started only from its structures, so a level beside a charge of +2 isn't settled here either.", "At each structure's end our DFT code searched for a lower electronic state, with the net spin free. The atoms were held in that search, so it can miss a state that is lower only once they have moved. For the states that count it found none more than 0.03 eV lower.", "With r²SCAN+rVV10, VASP also relaxed the states that are stable or nearly so in a larger supercell, of 144 atoms whose images lie 15.3 Å apart, and corrected them likewise. That changed their energies by +0.34 eV at +4, −0.12 eV at +3, +0.19 eV at +2, +0.16 eV at +1, +0.09 eV at 0, +0.01 eV at −1 and +0.02 eV at −2. In that cell they and the perfect crystal were last relaxed with four k-points in place of one, which by itself changed their energies by up to 0.04 eV. HSE06 wasn't run in that cell, and its energies at those charges are given the same changes. A still larger cell might move a level by up to as much again, either way. Any other charge takes the change of the nearest one that was repeated.", "As the Fermi level rises through the gap, the defect's charge seems to go from +3 to 0, then −1, then −2. (+3/0) isn't settled, and came out 0.34 eV above the valence-band top and 1.30 eV below the conduction-band bottom. It takes more than one electron at once (negative U), and there the charge +2 lies 0.30 eV higher and +1 lies 0.04 eV higher. (0/−1) lies 0.90 eV above the valence-band top and 0.74 eV below the conduction-band bottom. (−1/−2) lies 0.92 eV above the valence-band top and 0.72 eV below the conduction-band bottom.", "Counting from the valence-band top, the study from r²SCAN+rVV10's energies, in HSE06's gap of 1.62 eV on r²SCAN's structure, has (+3/+1) at 0.25 eV; (+1/0) at 0.32 eV; (0/−1) at 0.82 eV; (−1/−2) at 0.89 eV. Not all of that study's levels are settled.", "At a charge of −2, it has 4 Ge at 2.66 to 2.71 Å, where S had 3 Ge at 2.41 to 2.44 Å. At a charge of −1, with one unpaired electron, it has 6 Ge at 2.67 to 3.21 Å, where S had 3 Ge at 2.41 to 2.44 Å. At a charge of 0, it has 3 Ge at 2.67 to 2.72 Å, where S had 3 Ge at 2.41 to 2.44 Å. At a charge of +3, with one unpaired electron and 40% of the atoms' spin on one Ge and one Sn, it has 3 Ge at 2.73 to 2.83 Å, 1 Se at 2.79 Å and 1 S at 3.06 Å, where S had 3 Ge at 2.41 to 2.44 Å (of which 1 Ge is now 4.84 Å away), and lies 1.8 Å off the site, and 3 Ge atoms have moved 0.6 to 0.7 Å away from the defect's site.", "At a charge of +4 it can rearrange, but the best such structure that was found misses being stable by 0.06 eV where it comes nearest: it has 2 S at 2.63 Å, 1 Se at 2.81 Å and 2 Ge at 3.09 to 3.20 Å, where S had 3 Ge at 2.41 to 2.44 Å (of which 3 Ge are now 3.28 to 4.37 Å away), and lies 1.8 Å off the site, and 3 Ge atoms have moved 1.1 to 1.3 Å away from the defect's site.", "The defect's own relaxation in HSE06 gained 0.03 eV at +4, 0.04 eV at +3, 0.03 eV at +2, 0.02 eV at +1, 0.01 eV at 0, 0.02 eV at −1 and 0.01 eV at −2.", "At a charge of −1 the defect can capture a hole from the valence-band top, which frees 0.90 eV. The atoms then move, by 4.7 amu^½ Å in mass-weighted distance, and give 0.27 eV to phonons, so the emission peaks at 0.63 eV. Of that relaxation, 0.06 eV is the correction for the cell's size, mostly for the ions' polarisation beyond it. The motion and its forces are only those within the cell. By the forces that set off that motion, the phonons' mean energy is 18 meV, and so the Huang–Rhys factor is 15. That makes the band 0.16 eV wide at half its height in the cold, and 0.28 eV at 300 K. The two states' parabolas cross 0.37 eV up, which is the classical barrier to capture without light. Any error in HSE06's gap passes into these energies. Stiff modes rule the phonons' mean energy, so the Huang–Rhys factor is a lower bound. This hybrid's light, as it's calculated here, wasn't checked against measurement.", "The charge −1 is stable by only 0.01 eV, which is within this method's error, so it may not be stable at all."], "on DD-RSH-CAM": ["Our DFT code then relaxed the perfect cell and eight of the defect's structures in DD-RSH-CAM, on the same lattice but without dispersion forces. The perfect cell's atoms moved by up to 0.01 Å, which gained 0.01 eV, and the defect's structures were given the same moves beforehand. The valence-band top and the gap of 1.57 eV are DD-RSH-CAM's by our DFT code for the crystal's own cell, whose atoms were relaxed likewise, but on a k-mesh and with its symmetry kept. That widened the gap by 0.01 eV. DD-RSH-CAM's share of exact exchange falls from 100% at short range to 9% at long range, which is the inverse of the crystal's electronic permittivity, and is half way between at 0.4 Å.", "The study in r²SCAN has these doubts. The closed shell at a charge of +2 came out unstable beside a stable open one, from whose structure it may not have been started. So a lower form or spin of it may have been missed, and its energy and levels aren't settled. The hybrid started only from its structures, so a level beside a charge of +2 isn't settled here either.", "At each structure's end our DFT code searched for a lower electronic state, with the net spin free. The atoms were held in that search, so it can miss a state that is lower only once they have moved. For the states that count it found none more than 0.03 eV lower.", "With r²SCAN+rVV10, VASP also relaxed the states that are stable or nearly so in a larger supercell, of 144 atoms whose images lie 15.3 Å apart, and corrected them likewise. That changed their energies by +0.34 eV at +4, −0.12 eV at +3, +0.19 eV at +2, +0.16 eV at +1, +0.09 eV at 0, +0.01 eV at −1 and +0.02 eV at −2. In that cell they and the perfect crystal were last relaxed with four k-points in place of one, which by itself changed their energies by up to 0.04 eV. DD-RSH-CAM wasn't run in that cell, and its energies at those charges are given the same changes. A still larger cell might move a level by up to as much again, either way. Any other charge takes the change of the nearest one that was repeated.", "As the Fermi level rises through the gap, the defect's charge seems to go from +3 to 0, then −1, then −2. (+3/0) isn't settled, and came out 0.35 eV above the valence-band top and 1.22 eV below the conduction-band bottom. It takes more than one electron at once (negative U), and there the charge +2 lies 0.24 eV higher and +1 lies 0.01 eV higher. (0/−1) lies 0.90 eV above the valence-band top and 0.67 eV below the conduction-band bottom. (−1/−2) lies 0.93 eV above the valence-band top and 0.64 eV below the conduction-band bottom.", "Counting from the valence-band top, the study from r²SCAN+rVV10's energies, in HSE06's gap of 1.6 eV, has (+3/+1) at 0.25 eV; (+1/0) at 0.32 eV; (0/−1) at 0.82 eV; (−1/−2) at 0.89 eV. That puts (+3/+1) 1.36 eV, (+1/0) 1.30 eV, (0/−1) 0.79 eV and (−1/−2) 0.73 eV below HSE06's conduction-band bottom. Not all of that study's levels are settled.", "At a charge of −2, it has 4 Ge at 2.68 to 2.74 Å, where S had 3 Ge at 2.41 to 2.44 Å. At a charge of −1, with one unpaired electron, it has 6 Ge at 2.68 to 3.21 Å, where S had 3 Ge at 2.41 to 2.44 Å. At a charge of 0, it has 3 Ge at 2.68 to 2.74 Å, where S had 3 Ge at 2.41 to 2.44 Å. At a charge of +3, with one unpaired electron and 38% of the atoms' spin on one Ge and one Sn, it has 3 Ge at 2.73 to 2.83 Å, 1 Se at 2.81 Å and 1 S at 3.05 Å, where S had 3 Ge at 2.41 to 2.44 Å (of which 1 Ge is now 4.82 Å away), and lies 1.8 Å off the site, and 3 Ge atoms have moved 0.7 Å away from the defect's site.", "At a charge of +4 it can rearrange, but the best such structure that was found misses being stable by 0.04 eV where it comes nearest: it has 2 S at 2.64 Å, 1 Se at 2.82 Å and 2 Ge at 3.08 to 3.21 Å, where S had 3 Ge at 2.41 to 2.44 Å (of which 3 Ge are now 3.29 to 4.36 Å away), and lies 1.7 Å off the site, and 3 Ge atoms have moved 1.1 to 1.3 Å away from the defect's site.", "The defect's own relaxation in DD-RSH-CAM gained 0.02 eV at +4, 0.03 eV at +3, 0.03 eV at +2, 0.02 eV at +1, 0.02 eV at 0, 0.02 eV at −1 and 0.01 eV at −2.", "At a charge of −1 the defect can capture a hole from the valence-band top, which frees 0.90 eV. The atoms then move, by 4.6 amu^½ Å in mass-weighted distance, and give 0.25 eV to phonons, so the emission peaks at 0.65 eV. Of that relaxation, 0.05 eV is the correction for the cell's size, mostly for the ions' polarisation beyond it. The motion and its forces are only those within the cell. By the forces that set off that motion, the phonons' mean energy is 18 meV, and so the Huang–Rhys factor is 14. That makes the band 0.16 eV wide at half its height in the cold, and 0.27 eV at 300 K. The two states' parabolas cross 0.42 eV up, which is the classical barrier to capture without light. Any error in DD-RSH-CAM's gap passes into these energies. Stiff modes rule the phonons' mean energy, so the Huang–Rhys factor is a lower bound. This hybrid's light, as it's calculated here, wasn't checked against measurement.", "The charge −1 is stable by only 0.02 eV, which is within this method's error, so it may not be stable at all."]}, "run_times": ["HSE06 single point, with a search for lower states, in our DFT code, 2 runs (64 atoms): 130 to 176 s each on 8 vCPUs (AMD EPYC).", "HSE06 relaxation, with a search for lower states, in our DFT code, 9 runs (64 atoms): 109 to 3,008 s each on 8 vCPUs (AMD EPYC, Intel Xeon).", "HSE06 band edges of the host in our DFT code, 2 runs (16 atoms): 18 to 26 s each on 16 vCPUs (AMD EPYC).", "HSE06 relaxation of the host's own cell in our DFT code (16 atoms): 64 s on 8 vCPUs (Intel Xeon).", "DD-RSH-CAM single point, with a search for lower states, in our DFT code, 2 runs (64 atoms): 264 to 337 s each on 8 vCPUs (AMD EPYC, Intel Xeon).", "DD-RSH-CAM relaxation, with a search for lower states, in our DFT code, 9 runs (64 atoms): 144 to 4,065 s each on 8 vCPUs (AMD EPYC, Intel Xeon).", "DD-RSH-CAM band edges of the host in our DFT code, 2 runs (16 atoms): 22 to 32 s each on 16 vCPUs (AMD EPYC).", "DD-RSH-CAM relaxation of the host's own cell in our DFT code (16 atoms): 215 s on 8 vCPUs (Intel Xeon).", "HSE06 single point of a reference in our DFT code, 2 runs (2 to 32 atoms): 12 to 44 s each on 8 vCPUs (AMD EPYC).", "r²SCAN+rVV10 single point, with a search for lower states, in our DFT code, 6 runs (64 atoms): 71 to 188 s each on 8 vCPUs (AMD EPYC, Intel Xeon).", "r²SCAN+rVV10 single point of a reference in our DFT code, 2 runs (2 to 32 atoms): 5 to 9 s each on 8 vCPUs (Intel Xeon).", "G₀W₀ of the host in our DFT code (16 atoms): 107 s on 16 vCPUs (Intel Xeon).", "G₀W₀ of a doped supercell in our DFT code, 2 runs (64 atoms): 91 to 129 s each on 16 vCPUs (AMD EPYC)."]}